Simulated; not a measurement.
{"formula": "SrSn2F6", "space_group": "C2/c", "property": "Mössbauer parameters", "of": {"nucleus": "119Sn"}, "method": {"name": "r²SCAN", "program": "dft", "known_error": "In our tests its isomer shifts missed 27 measured ones by 0.12 mm/s on average, and its splittings were typically a quarter off, and too large for tin(II)."}, "notes": ["The parameters are for atoms at rest. Velocities are for the γ ray of 23.87 keV. The splitting has the sign of eQVzz, for the excited level's tabulated quadrupole moment Q of −132 mb (Stone, IAEA, INDC(NDS)-0833, 2021).", "The isomer shift is against CaSnO₃ or SnO₂, from the density at the nucleus by a straight line that is fitted to the measured shifts of 27 sites. How well it ranks similar crystals hasn't been tested.", "Spin–orbit coupling is left out, which can move the gradients at and beside Sn. In our tests it moved some heavy elements' by next to nothing, and Bi's in Bi₂Se₃ by over half.", "The remaining notes are on the crystal's structure and ground state.", "The gap of a halide in r²SCAN is typically 25 to 35% too narrow, by our tests."], "caution": "The crystal's structure or ground state is in some doubt; see the notes after the results.", "structure": {"cell": {"a": 11.547, "b": 7.908, "c": 7.944, "beta": 124}, "sites": [["Sr", "4e", 0, 0.1356, 0.25], ["Sn", "8f", 0.1671, 0.4114, 0.7657], ["F", "8f", 0.0831, 0.3567, 0.1267], ["F", "8f", 0.1326, 0.0115, 0.5976], ["F", "8f", 0.2048, 0.3942, 0.5327]], "relaxed_in": "r²SCAN", "starting_structure": "a calculated one from the Alexandria database"}, "values": {"sites": {"Sn": {"isomer_shift_mm_per_s": 3.24, "quadrupole_splitting_mm_per_s": 2.06, "Vzz_1e21_V_per_m2": -24.8, "asymmetry": 0.11, "Vzz_axis": "at 48° to its shortest bond (to F)"}}}, "ground_state": {"method": "r²SCAN", "program": "dft", "energy_above_hull_meV_per_atom": 18, "magnetic_order": "none"}, "notes_on_the_results": {"notes": ["By Löwdin's projections, Sn's valence shell holds 1.66 s and 1.19 p electrons, of which the p orbital along the axis of Vzz holds 0.56 electrons, and the two across it 0.31 each on average. These counts move charge from anions to cations, so they compare only between sites with like neighbours, and to about 0.03 electron. In our tests such counts followed large changes of a gradient, but not always those of about 10%. In a few test crystals an s electron was worth about +3.6 mm/s of shift, and a p electron −0.4.", "The remaining notes are on the crystal's structure and ground state.", "The crystal lies 18 meV per atom above another structure of this formula, one built by analogy in space group P-1."]}, "run_times": {"this_property": ["r²SCAN single point with electric field gradients (18 atoms, 144 k-points): 10 s on 16 vCPUs (AMD EPYC).", "r²SCAN single point (18 atoms, 144 k-points): 10 s on 16 vCPUs (AMD EPYC).", "Together these used 5.3 vCPU-minutes."]}}